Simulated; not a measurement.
{"formula": "Nb3Ni2Pt3", "space_group": "Immm", "property": "optical response and colour of a metal", "method": {"name": "r²SCAN", "program": "dft", "known_error": "In our tests on 21 metals, its reflectance near 633 nm missed the measured one by 4 percentage points in the median, but by 19 to 28 in copper, TiN and AuAl₂, and in an earlier test by 38 in VN."}, "notes": ["The spectrum is that of independent particles, without local fields or spin–orbit coupling. The free electrons' damping isn't calculated, but taken as 0.1 eV. The transitions between bands are smeared by 0.1 eV, and their lifetimes, which would smooth peaks and dips, are left out.", "A reflectance is a flat surface's at normal incidence, and the colour is that of its mirror reflection in daylight. They and ε are means over polarisations. The film is free-standing and has that mean ε, and the sunlight is AM1.5G. The sphere is far smaller than the wavelength, and a value for a range is a mean over photon energy.", "The lowest plasmon is taken as the first energy at which ε₁ rises through zero with an ε₂ under 2, or under 5 if that zero is sharp. The strongest peak of energy loss can lie far higher. Over 8 eV ε₁ often grazes zero, so the plasmon can be many eV wide, and another zero could have counted. Its energy hasn't been tested against measurement."], "values": {"unscreened_plasma_energy_of_free_electrons_eV": 4.39, "least_unscreened_plasma_energy_over_polarisations_eV": 3.39, "polarisation_of_plasmon_and_onset": "along b", "lowest_plasmon_eV": 13.16, "interband_onset_eV": null, "reflectance_percent": {"450 nm": 56, "550 nm": 62, "633 nm": 63, "650 nm": 63}, "permittivity_at_633_nm": {"ε1": -2.4, "ε2": 34}, "interband_ε2": {"0.5 eV": 85, "0.75 eV": 52, "1 eV": 50, "1.25 eV": 41, "1.5 eV": 36, "2 eV": 33, "3 eV": 19, "5 eV": 11}, "plasmonic_quality_−ε1/ε2_at_633_nm": 0.07, "colour_CIELAB": {"L*": 83, "a*": -1, "b*": 5, "C*": 5}, "sunlight_absorbed_by_an_opaque_piece_percent": 37, "daylight_through_a_10_nm_film_percent": 15, "width_of_hyperbolic_range_eV": 0.0, "absorption_of_a_small_sphere_in_water_um2_per_um3": {"400 to 700 nm": 11, "700 to 1350 nm": 3.8}, "mean_interband_ε2_from_800_to_2500_nm": 49}, "structure": {"cell": {"a": 3.942, "b": 3.999, "c": 15.035}, "sites": [["Nb", "2a", 0, 0, 0], ["Nb", "4j", 0.5, 0, 0.1381], ["Ni", "4i", 0, 0, 0.2502], ["Pt", "2c", 0.5, 0.5, 0], ["Pt", "4j", 0.5, 0, 0.368]], "relaxed_in": "r²SCAN", "starting_structure": "a calculated one from the Alexandria database"}, "ground_state": {"method": "r²SCAN", "program": "dft", "energy_above_hull_meV_per_atom": 80, "magnetic_order": "none"}, "notes_on_the_results": {"notes": ["The free electrons' plasma energy is 4.39 eV (4.0 along a, 5.5 along b and 3.4 along c). The plasmon is given for light polarised along b, where the crystal conducts best. That polarisation's ε₁ first rises through zero at 1.42 eV, but with an ε₂ of 26 that is too damped to count as a plasmon. The lowest zero that is sharp, or has little loss, is the plasmon at 13.16 eV.", "For light polarised along b, the ε₂ of the transitions between bands is already over 1 at 0.3 eV, the lowest energy that is looked at, so no onset is given. A clear window, in which it stays under 1 just above the plasmon, is looked for only where the plasmon lies under 5 eV.", "At 633 nm, by axis, ε is −0.32 + 37i along a, 2.0 + 28i along b and −8.8 + 38i along c. Depending on the polarisation, it reflects 63% along a, 58% along b and 67% along c, a contrast of 9 points.", "The absorption of a small sphere of it in water has no strong, clear peak between 0.5 and 5 eV, but rises to 49 μm² per μm³ by 5 eV. The sphere's plasmon needs ε₁ near −3.5 and a small ε₂.", "From 1.26 eV to 2.03 eV, ε₁ is negative for one polarisation and positive for another, and that is the widest of several such stretches. But to count as hyperbolic it has to be larger in size than ε₂ in both, and no such range is 0.05 eV wide. Within that stretch it comes nearest at 1.86 eV, where ε is 2.8 + 38i along a, 4.0 + 28i along b and −6.2 + 42i along c."]}, "run_times": {"this_property": ["r²SCAN single point with independent-particle optics (8 atoms, 512 k-points, 143 bands, k·p interpolation between the k-points): 5.1 min on 4 vCPUs (Intel Xeon)."]}}